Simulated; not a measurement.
{"formula": "Pr3Ga3Ge2O10S3", "space_group": "P-62c", "property": "an insulator's quasiparticle gap, as photoemission measures it", "method": {"name": "G₀W₀, starting from the crystal as relaxed in r²SCAN", "program": "dft", "settings": {"start": "HSE06"}, "as_run": ["G₀W₀ from HSE06, by the DFT code, on the structure that r²SCAN relaxed in the DFT code, with the screening's full dependence on frequency and without spin–orbit coupling or phonons."], "by_quantity": ["band gap: G₀W₀ from HSE06"], "in_general": "One step of many-body perturbation theory corrects a starting functional's band edges for screened exchange and correlation. Excitons, phonons and spin–orbit coupling, which usually lower absorption edges, are left out. Started from r²SCAN it averaged 0.1 eV above 24 simple solids' measured gaps, and started from HSE06 0.3, scattering by 0.2. From r²SCAN, shallow filled d levels left gaps too narrow, by 1.4 eV in CuCl and 0.5 in ZnO, probably partly because our basis is incomplete. The DFT code calculates the quasiparticle levels. Our own scripts extrapolate them in plane waves and k-points, interpolate the corrections onto the crystal's denser bands, and for heavy atoms may estimate spin–orbit coupling from its effect in r²SCAN.", "caveats": ["The starting structure is from Yan et al., Dalton Transactions, 2025, doi:10.1039/d5dt01100k, with one misprinted coordinate corrected.", "Our PAW files hold the 4f electrons of Pr in the core, as those of a trivalent ion, so its 4f moments and levels are left out unless a method treats that shell by name."]}, "notes": ["G₀W₀ from HSE06, by the DFT code, on the structure that r²SCAN relaxed in the DFT code, with the screening's full dependence on frequency and without spin–orbit coupling or phonons.", "The 4f electrons of Pr are held in the core, so this is the gap between the other bands, and any 4f level inside it is missed. There is no harder PAW file with that core, so every run has the usual one for Pr."], "structure": {"cell": {"a": 10.102, "c": 7.416}, "sites": [["Pr", "6h", 0.0299, 0.3851, 0.25], ["Ga", "6g", 0.8103, 0, 0], ["Ge", "4f", "1/3", "2/3", 0.008], ["O", "2c", "1/3", "2/3", 0.25], ["O", "6g", 0.177, 0, 0], ["O", "12i", 0.1599, 0.5043, 0.536], ["S", "6h", 0.0183, 0.6925, 0.25]], "relaxed_in": "r²SCAN", "starting_structure": "a measured one, from a paper's table"}, "values": {"band_gap_by_G₀W₀_from_HSE06_in_eV": 5.64, "least_direct_gap_by_G₀W₀_from_HSE06_in_eV": null, "excess_of_the_least_direct_gap_over_the_band_gap_by_G₀W₀_from_HSE06_in_eV": null}, "notes_on_the_results": {"notes": ["Band gap by G₀W₀: 5.64 eV. Whether it is direct is left open, since the calculated cell is nearly 2 copies of a smaller one, whose bands it folds together.", "In HSE06, G₀W₀'s two edge states lie 4.56 eV apart. With bare exact exchange in place of HSE06's exchange and correlation they would lie 11.8 eV apart, so screening takes back 6.2 eV. The quasiparticles' weights Z are 0.80 at the top and 0.84 at the bottom.", "Convergence: 12 k-points, with the screening and the empty bands cut off at 100 eV, give an unconverged 5.45 eV. Extrapolating the mesh, from 6 and 12 points, changes that by −0.01 eV. Extrapolating the basis, by runs with harder PAW files and cutoffs of up to 260 eV on a coarser mesh, from r²SCAN, and by a remainder that is fitted to higher cutoffs in small cells, changes it by +0.19 eV. The numerical error is about ±0.06 eV, mostly from the basis."], "on_the_method": {"caveats": ["The numerical error is about ±0.06 eV, mostly from the basis."], "uncertainty_of_the_calculation": {"band gap": "0.06 eV"}}}, "run_times": {"this_calculation": ["G₀W₀@HSE06 quasiparticle energies with their ground state (42 atoms, 6 k-points, 1,666 bands, 100 eV screening cutoff): 6.2 min on 16 vCPUs (AMD EPYC).", "G₀W₀@HSE06 quasiparticle energies with their ground state (42 atoms, 12 k-points, 1,666 bands, 100 eV screening cutoff): 3.8 min on 60 vCPUs (AMD EPYC).", "G₀W₀@r²SCAN quasiparticle energies with their ground state (42 atoms, 2 k-points, 1,666 bands, 100 eV screening cutoff): 88 s on 4 vCPUs (AMD EPYC).", "G₀W₀@r²SCAN quasiparticle energies with their ground state, 2 runs (42 atoms, 2 k-points): 86 s (1,803 bands, 105 eV screening cutoff) and 3.3 min (3,356 bands, 165 eV screening cutoff) on 16 vCPUs (Intel Xeon).", "G₀W₀@r²SCAN quasiparticle energies with their ground state (42 atoms, 2 k-points, 6,441 bands, 260 eV screening cutoff): 6.7 min on 60 vCPUs (AMD EPYC).", "r²SCAN single point with band energies (42 atoms, 3×3×3 k-mesh, bands at 4 k-points): 14 s on 16 vCPUs (Intel Xeon).", "Together these used 14 vCPU-hours."]}}